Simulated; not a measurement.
{"material": "amorphous SiO₂/largely crystalline HfO₂ with an oxide layer of 50% W and 50% Zr", "family": "dipole layers between amorphous silica and largely crystalline hafnia", "design": {"dopant": "W", "codopant": "Zr", "share": 50}, "added_cations_1e14_per_cm2": {"W": 3.63, "Zr": 3.63}, "method": "Learned potentials made this structure. NEP89 quenched the two films, and PET-MAD relaxed them, and then, with every mass set to 25 u, melted the middle of the stack at 5000 K, held it at 3200 K for 4.5 ps, cooled it to 1400 K in 9 ps and then to 100 K, and relaxed it. r²SCAN at 500 eV (PAW, Γ point, dipole correction) then relaxed it for up to 12 steps, towards 0.12 eV/Å. Atoms tagged 0 stayed where the potentials put them, and those tagged 2 moved as one body. The undoped stacks' and crystalline oxides' values were calculated beforehand in the DFT code, with the same PAW files. A threshold shift is the vacuum step of a blank, which is the same stack with a layer of HfO₂, less this stack's.", "check_against_measurements": "This method missed its check: for six elements, differences between mean shifts were 0.32 V off, where 0.25 was allowed and predicting no change gives 0.44. That supports a large change's direction, and not its size. The other quantities are unchecked. No measured shift was compared for W. No measured shift was compared for Zr.", "limits": "There is no silicon channel, gate metal or fixed charge, and the layer was put at the interface by hand. The potentials have no explicit long-range electrostatics. PET-MAD's energies favour large dipoles more than r²SCAN's do, so it probably exaggerates differences between layers. The slab's free faces can set its gap. The melt's height is fixed by an assumed volume for each oxide, which the added thickness mostly repeats.", "note": "This is one small glass. Its step scatters from glass to glass by 0.6 to 1.2 V, depending on the layer, so only the mean of many is a prediction. A state's shares are as the DFT code divides it among the atoms, and another division would give other shares.", "zero_of_the_shifts": "The blank only adds HfO₂ to HfO₂, which should shift nothing, yet its vacuum step lies 0.26 ± 0.05 V from that of the stack with no layer, for an unknown cause. So the zero of these shifts is unsure by about that much, and those from the blank were mostly more negative than the measured ones. This layer's mean shift is negative from the blank and positive from the stack with no layer, so the calculation doesn't show which way it moves a threshold.", "threshold_shift_of_all_cells_V": {"mean": -0.053, "standard_error": 0.065, "cells": 128, "mean_from_the_stack_with_no_layer": 0.211}, "r2SCAN": {"vacuum_step_hafnia_less_silica_eV": -0.539, "slab_gap_eV": 2.964, "highest_filled_state_shares": {"Si": 0.0, "O": 0.96, "Hf": 0.04, "Zr": 0.0, "W": 0.0}, "lowest_empty_state_shares": {"Si": 0.01, "O": 0.38, "Hf": 0.04, "Zr": 0.01, "W": 0.56}, "threshold_shift_V": 0.143, "largest_force_left_eV_per_angstrom": 0.097, "dopants": {"W": {"effective_coordination_number": 5.2, "oxygen_bond_angstrom": 1.884, "share_of_its_oxygens_on_Si": 0.05, "share_of_its_oxygens_on_Hf": 0.7}, "Zr": {"effective_coordination_number": 4.5, "oxygen_bond_angstrom": 2.04, "share_of_its_oxygens_on_Si": 0.33, "share_of_its_oxygens_on_Hf": 0.39}}, "Si_O_Si_bridges": 42, "oxygens_on_one_Si": 12, "O_O_bonds": 0}, "structure_from_the_learned_potentials": {"cell_angstrom": [10.5, 10.5, 31.0], "elements": "Si O O Si Si Si Si O O Si Si O Si O O O O O O Si O O Si O O O O Si O Si O Si O O O O O O Si O O O Si O Si O Si Si O Si O Si Si O O Si O O O O O O O Si O Si O O O O O O O O O O Hf O O O O O O Hf Hf O Hf Hf Hf Hf O Hf O O Hf Hf Hf O O O O O O Hf Hf O O O O O O O Hf O O Hf O O O O O Hf O Hf O O O O O O O Hf O Hf O Hf Hf O O O Hf O Hf Hf O Zr O O O Zr O Zr Zr O O W O O W O W O O W O O O O O O O O", "tags": "1110011111001010100011011001101010001010101110000111001010011011011101011112112112111111121112112111212211211121221112212111221212211211211122111111111111111111111111111111", "positions_angstrom": [[6.663, 0.392, 15.237], [8.898, 7.845, 14.638], [1.966, 6.03, 10.48], [3.596, 3.694, 6.628], [5.059, 10.08, 8.448], [9.294, 3.889, 11.963], [1.71, 7.364, 11.384], [6.967, 1.52, 14.134], [1.765, 9.625, 13.611], [0.697, 0.152, 13.049], [6.963, 6.134, 8.215], [6.933, 4.547, 8.506], [9.857, 9.327, 10.824], [4.485, 0.013, 5.237], [3.621, 2.501, 12.782], [4.47, 0.942, 7.751], [0.607, 8.301, 10.653], [0.477, 1.61, 7.895], [4.698, 9.013, 7.3], [1.615, 8.083, 7.086], [1.129, 6.851, 12.784], [10.166, 5.775, 9.358], [4.222, 6.594, 6.58], [0.303, 4.14, 11.385], [8.228, 3.741, 10.735], [10.227, 4.294, 7.237], [6.672, 10.283, 8.614], [4.303, 9.181, 11.201], [3.35, 5.054, 13.464], [5.058, 1.201, 6.234], [9.206, 2.586, 12.91], [3.952, 9.093, 5.836], [10.002, 10.485, 9.708], [4.401, 7.62, 5.3], [2.312, 8.982, 5.877], [0.42, 6.954, 7.014], [7.366, 7.25, 16.838], [8.428, 6.353, 7.512], [4.314, 3.195, 9.702], [5.656, 6.439, 7.323], [0.089, 0.907, 14.338], [4.059, 3.789, 8.175], [3.095, 1.387, 11.733], [3.398, 1.922, 10.226], [7.3, 3.293, 9.46], [4.502, 2.638, 5.784], [7.608, 0.792, 7.715], [0.862, 3.185, 7.712], [8.03, 2.126, 8.587], [7.096, 7.768, 10.944], [3.58, 7.531, 14.117], [0.851, 4.945, 10.1], [9.959, 5.845, 7.753], [2.048, 3.235, 6.611], [5.8, 8.664, 11.426], [10.395, 0.1, 8.148], [6.763, 7.03, 9.543], [1.39, 3.783, 9.138], [3.802, 5.15, 5.979], [4.183, 9.735, 9.712], [5.411, 10.0, 14.785], [8.996, 0.065, 7.286], [1.528, 1.088, 11.967], [4.215, 4.011, 12.53], [0.916, 9.347, 7.887], [10.074, 2.43, 14.311], [5.854, 2.681, 9.874], [3.162, 8.089, 11.447], [6.688, 1.162, 6.399], [4.136, 4.299, 10.919], [2.917, 7.122, 7.495], [9.294, 5.133, 13.022], [3.519, 7.586, 22.09], [7.456, 0.681, 18.986], [3.863, 0.602, 18.15], [6.729, 0.31, 25.763], [0.58, 3.065, 19.289], [9.104, 10.211, 21.125], [8.659, 6.086, 24.123], [9.662, 6.212, 17.997], [2.085, 6.958, 18.368], [9.923, 4.046, 23.381], [0.831, 4.45, 17.747], [3.767, 8.953, 17.92], [7.961, 6.333, 13.933], [4.341, 5.007, 18.144], [9.055, 4.392, 16.857], [5.49, 6.955, 21.082], [0.13, 2.412, 22.379], [5.256, 5.886, 24.632], [9.084, 7.555, 21.935], [5.556, 2.396, 22.843], [6.114, 1.531, 16.44], [3.569, 9.478, 24.591], [7.051, 0.056, 21.026], [10.318, 5.957, 22.706], [7.595, 7.664, 23.416], [3.741, 0.021, 21.84], [2.276, 5.878, 15.745], [1.384, 0.925, 21.417], [6.641, 4.888, 25.606], [1.267, 3.696, 21.172], [0.361, 7.587, 23.887], [5.489, 9.929, 24.572], [2.286, 7.41, 20.433], [6.527, 8.568, 21.773], [7.403, 2.753, 23.673], [6.158, 6.195, 22.844], [4.788, 4.418, 15.616], [3.442, 5.274, 20.735], [1.981, 2.549, 23.507], [0.554, 6.331, 20.675], [2.733, 0.621, 23.335], [6.054, 7.957, 24.743], [5.915, 4.831, 20.335], [9.167, 6.908, 19.866], [4.108, 2.704, 21.388], [6.374, 0.342, 22.955], [4.615, 4.173, 23.609], [7.916, 10.14, 15.914], [3.502, 6.618, 25.134], [2.818, 4.114, 22.476], [7.64, 4.736, 15.285], [0.173, 10.072, 19.816], [8.537, 9.344, 24.034], [9.881, 0.878, 23.478], [2.902, 9.313, 16.247], [8.893, 2.473, 25.712], [4.438, 7.522, 19.417], [1.829, 5.712, 23.1], [4.449, 1.364, 24.159], [7.795, 3.538, 19.912], [5.537, 2.639, 18.904], [8.171, 1.002, 24.593], [2.42, 9.399, 19.448], [10.188, 9.348, 22.829], [8.295, 4.129, 24.808], [4.562, 7.09, 16.66], [5.271, 0.162, 20.015], [9.544, 2.534, 20.713], [2.452, 7.745, 23.89], [1.447, 9.676, 23.639], [3.143, 0.85, 20.146], [3.52, 9.424, 14.434], [5.726, 9.539, 17.627], [6.138, 6.32, 18.042], [7.365, 6.733, 12.114], [0.411, 7.906, 16.527], [0.928, 1.16, 18.865], [1.129, 5.301, 14.003], [5.744, 3.966, 13.087], [8.85, 8.484, 16.502], [6.364, 3.293, 14.836], [9.59, 8.769, 18.754], [8.7, 5.109, 20.702], [4.352, 6.149, 15.094], [2.84, 2.901, 19.25], [5.928, 6.525, 14.41], [5.817, 0.775, 18.21], [0.864, 8.734, 21.188], [0.987, 6.288, 17.066], [9.188, 3.133, 18.425], [7.299, 4.669, 18.023], [4.318, 3.982, 19.551], [3.945, 10.489, 12.158], [0.882, 3.372, 14.113], [6.88, 2.13, 21.195], [7.088, 7.122, 19.664], [9.282, 2.78, 15.662], [10.291, 5.536, 15.567], [8.398, 8.678, 10.673], [9.95, 9.991, 12.282]]}, "structure_after_r2SCAN": {"cell_angstrom": [10.5, 10.5, 31.0], "elements": "Si O O Si Si Si Si O O Si Si O Si O O O O O O Si O O Si O O O O Si O Si O Si O O O O O O Si O O O Si O Si O Si Si O Si O Si Si O O Si O O O O O O O Si O Si O O O O O O O O O O Hf O O O O O O Hf Hf O Hf Hf Hf Hf O Hf O O Hf Hf Hf O O O O O O Hf Hf O O O O O O O Hf O O Hf O O O O O Hf O Hf O O O O O O O Hf O Hf O Hf Hf O O O Hf O Hf Hf O Zr O O O Zr O Zr Zr O O W O O W O W O O W O O O O O O O O", "tags": "1110011111001010100011011001101010001010101110000111001010011011011101011112112112111111121112112111212211211121221112212111221212211211211122111111111111111111111111111111", "positions_angstrom": [[6.57, 0.356, 15.311], [8.729, 7.746, 14.734], [1.958, 6.032, 10.491], [3.596, 3.694, 6.628], [5.059, 10.08, 8.448], [9.276, 3.882, 11.977], [1.736, 7.37, 11.4], [6.911, 1.502, 14.232], [1.737, 9.603, 13.578], [0.681, 0.151, 13.028], [6.963, 6.134, 8.215], [6.933, 4.547, 8.506], [9.874, 9.31, 10.826], [4.485, 0.013, 5.237], [3.556, 2.5, 12.776], [4.47, 0.942, 7.751], [0.676, 8.35, 10.659], [0.477, 1.61, 7.895], [4.698, 9.013, 7.3], [1.615, 8.083, 7.086], [1.107, 6.87, 12.786], [10.164, 5.775, 9.359], [4.222, 6.594, 6.58], [0.28, 4.143, 11.386], [8.21, 3.73, 10.749], [10.227, 4.294, 7.237], [6.672, 10.283, 8.614], [4.317, 9.184, 11.198], [3.261, 5.051, 13.469], [5.058, 1.201, 6.234], [9.189, 2.597, 12.95], [3.952, 9.093, 5.836], [9.978, 10.465, 9.702], [4.401, 7.62, 5.3], [2.312, 8.982, 5.877], [0.42, 6.954, 7.014], [7.218, 7.182, 16.982], [8.428, 6.353, 7.512], [4.3, 3.197, 9.703], [5.656, 6.439, 7.323], [0.117, 0.921, 14.325], [4.059, 3.789, 8.175], [3.076, 1.374, 11.716], [3.392, 1.916, 10.214], [7.292, 3.291, 9.461], [4.502, 2.638, 5.784], [7.608, 0.792, 7.715], [0.862, 3.185, 7.712], [8.03, 2.126, 8.587], [7.091, 7.753, 10.949], [3.522, 7.505, 14.172], [0.845, 4.944, 10.105], [9.959, 5.845, 7.753], [2.048, 3.235, 6.611], [5.836, 8.717, 11.396], [10.395, 0.1, 8.148], [6.757, 7.019, 9.548], [1.39, 3.783, 9.138], [3.802, 5.15, 5.979], [4.171, 9.714, 9.7], [5.332, 9.969, 14.809], [8.996, 0.065, 7.286], [1.507, 1.07, 11.933], [4.128, 4.018, 12.532], [0.916, 9.347, 7.887], [10.085, 2.438, 14.337], [5.843, 2.696, 9.884], [3.211, 8.058, 11.481], [6.688, 1.162, 6.399], [4.086, 4.3, 10.917], [2.917, 7.122, 7.495], [9.256, 5.141, 13.026], [3.336, 7.57, 22.158], [7.298, 0.679, 19.056], [3.708, 0.56, 18.235], [6.568, 0.294, 25.84], [0.442, 3.035, 19.373], [8.942, 10.188, 21.209], [8.498, 6.07, 24.2], [9.534, 6.164, 18.033], [1.968, 6.982, 18.416], [9.762, 4.03, 23.459], [0.791, 4.473, 17.876], [3.596, 8.906, 17.991], [7.839, 6.262, 13.947], [4.137, 4.941, 18.192], [8.93, 4.356, 16.878], [5.338, 6.97, 21.16], [-0.038, 2.394, 22.456], [5.096, 5.87, 24.71], [8.914, 7.507, 21.998], [5.392, 2.388, 22.929], [5.95, 1.467, 16.501], [3.408, 9.461, 24.668], [6.896, 0.057, 21.115], [10.164, 5.94, 22.798], [7.435, 7.648, 23.494], [3.58, -0.026, 21.927], [2.171, 5.883, 15.778], [1.233, 0.917, 21.49], [6.48, 4.871, 25.684], [1.095, 3.686, 21.263], [0.2, 7.571, 23.964], [5.328, 9.912, 24.65], [2.114, 7.402, 20.504], [6.366, 8.568, 21.856], [7.242, 2.736, 23.751], [5.985, 6.184, 22.904], [4.626, 4.358, 15.655], [3.285, 5.232, 20.802], [1.82, 2.533, 23.585], [0.397, 6.314, 20.743], [2.572, 0.605, 23.413], [5.894, 7.941, 24.82], [5.757, 4.829, 20.32], [9.012, 6.856, 19.924], [3.946, 2.677, 21.478], [6.214, 0.326, 23.033], [4.454, 4.157, 23.687], [7.798, 10.091, 16.014], [3.342, 6.602, 25.212], [2.656, 4.093, 22.56], [7.555, 4.625, 15.284], [-0.011, 10.049, 19.877], [8.377, 9.327, 24.112], [9.721, 0.862, 23.555], [2.796, 9.271, 16.289], [8.733, 2.457, 25.79], [4.273, 7.506, 19.501], [1.669, 5.696, 23.178], [4.288, 1.348, 24.237], [7.644, 3.47, 19.923], [5.381, 2.609, 18.974], [8.01, 0.986, 24.671], [2.252, 9.374, 19.523], [10.031, 9.329, 22.912], [8.134, 4.113, 24.885], [4.447, 7.025, 16.745], [5.128, 0.15, 20.098], [9.389, 2.486, 20.768], [2.292, 7.729, 23.968], [1.287, 9.66, 23.716], [2.986, 0.806, 20.239], [3.44, 9.391, 14.49], [5.57, 9.492, 17.708], [5.988, 6.227, 18.158], [7.252, 6.716, 12.143], [0.264, 7.854, 16.588], [0.752, 1.131, 18.938], [1.036, 5.326, 14.023], [5.654, 3.963, 13.105], [8.701, 8.405, 16.603], [6.202, 3.25, 14.854], [9.418, 8.725, 18.829], [8.528, 5.048, 20.699], [4.232, 6.107, 15.168], [2.68, 2.844, 19.338], [5.831, 6.445, 14.506], [5.65, 0.728, 18.276], [0.693, 8.728, 21.258], [0.884, 6.246, 17.13], [9.089, 3.126, 18.464], [7.145, 4.584, 18.033], [4.145, 3.948, 19.62], [3.939, 10.495, 12.136], [0.878, 3.396, 14.102], [6.725, 2.123, 21.28], [6.936, 7.093, 19.756], [9.349, 2.766, 15.722], [10.211, 5.474, 15.624], [8.455, 8.572, 10.694], [9.922, 9.996, 12.277]]}, "run_times": ["melt and quench of 2 cells with the learned potential PET-MAD, 64 runs (172 atoms): 2,809 to 6,011 s each on 4 vCPUs (AMD EPYC, Intel Xeon).", "r²SCAN relaxation, 128 runs (172 atoms): 131 to 934 s each on 16 vCPUs (AMD EPYC, Intel Xeon).", "HSE06 single point, 4 runs (172 atoms): 763 to 1,164 s each on 16 vCPUs (Intel Xeon)."]}